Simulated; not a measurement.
{"formula": "YbIn2S4", "space_group": "Cccm", "property": "dielectric response", "method": {"name": "r²SCAN perturbation theory, at 0 K", "program": "dft", "known_error": "In our tests against measurements, in r²SCAN, electronic permittivities were typically 5% off (81 crystals)."}, "notes": ["The remaining notes are on the crystal's structure and ground state.", "r²SCAN binds trivalent Yb too weakly, by about 0.6 eV for each Yb atom beyond its usual error, and divalent YbCl₂ by 0.4, in our tests against measurement.", "r²SCAN puts ytterbium's filled 4f states too high, so the real gap may be much wider than r²SCAN's."], "caution": "Some of these results are doubtful; see the notes after them.", "structure": {"cell": {"a": 6.573, "b": 10.042, "c": 10.129}, "sites": [["Yb", "4a", 0, 0, 0.25], ["In", "8l", 0.0043, 0.2844, 0], ["S", "8k", 0.25, 0.25, 0.1848], ["S", "8l", 0.2092, 0.9322, 0]], "relaxed_in": "r²SCAN", "starting_structure": "a calculated one from the Materials Project"}, "values": {"static_permittivity": null, "electronic_permittivity": null, "ionic_permittivity": null, "refractive_index": null, "principal_refractive_indices": null, "birefringence": null, "reflectance_below_the_gap": null, "electronic_polarisability_Å3_per_formula_unit": null, "static_permittivity_tensor": null, "electronic_permittivity_tensor": null, "born_charges_e": null, "infrared_active_frequencies_cm-1": null, "permittivity_that_each_adds": null, "other_optical_frequencies_cm-1": null, "highest_polar_longitudinal_frequency_cm-1": null}, "ground_state": {"method": "r²SCAN", "program": "dft", "energy_above_hull_meV_per_atom": 66, "magnetic_order": "none"}, "notes_on_the_results": {"notes": ["The k-mesh may be coarse for the vibrations. It wasn't refined further, since a small error in their forces would change the static permittivity by under 4%.", "The numbers that follow are only as calculated, and are too unsure to count as results. In r²SCAN the gap is only 0.06 eV, under our limit of 0.1 eV, below which the response to a field may not be converged. The response to a field didn't converge with the k-points. The DFT code puts the error of ε∞ at 0.91.", "Electronic permittivity ε∞, with the ions held: 25.32 along a, 11.80 along b and 12.08 along c, with a mean of 16.40. Well below the gap and above the vibrations, the mean gives a refractive index of 4.050, and the birefringence is 1.597. The least direct gap is only 0.06 eV in r²SCAN, whose gaps are usually too narrow, so the electronic permittivity and the figures that grow with it may be too large. In our tests r²SCAN's ε∞ was 7% above measurement in GaAs, but 29% in Cu₂O, whose band edge has d states.", "Born charges in e, as means over directions: Yb +2.41, In +3.01 (principal values +2.51, +2.84 and +3.68), S1 −2.12 (principal values −2.41, −2.23 and −1.71), S2 −2.09 (principal values −2.77, −2.00 and −1.51).", "Static permittivity, with the ions free and the cell held: 33.6 along a, 22.3 along b and 16.2 along c, with a mean of 24.0. Of the 7.64 that the ions add to the mean permittivity, 2.31 comes from the vibration at 138 cm⁻¹ (kinetic energy 76% S and 24% In), 0.89 from that at 179 cm⁻¹ (84% S and 11% In) and 0.82 from that at 71 cm⁻¹ (54% Yb, 31% In and 15% S). The lowest vibration that adds 0.1 or more is at 44 cm⁻¹ (57% In, 22% S and 21% Yb), and adds 0.59. The polar vibrations' mean frequency, weighted by what each adds and taken over inverse squares, is 100 cm⁻¹.", "Optical vibrations at Γ, without the longitudinal shift, run from 41 to 372 cm⁻¹, and number 39. The lowest optical vibration's kinetic energy is 75% Yb and 18% In, and the highest one's 84% S and 16% In. With the field that a long polar wave brings, the polar vibrations reach 317 cm⁻¹ at most, so the highest frequency is still the 372 of one that isn't polar.", "Spin–orbit coupling closes the gap in r²SCAN, so these values, which leave it out, may be far off.", "The remaining notes are on the crystal's structure and ground state.", "Spin–orbit coupling takes the ground state's density of states at the Fermi level from 0.00 to 5.62 per eV per atom."]}, "run_times": {"this_property": ["r²SCAN DFPT Γ-point phonons, permittivity and Born charges with their ground state (14 atoms, 108 k-points, 600-point k-mesh for the field's response in a reduced basis): 29 min on 16 vCPUs (Intel Xeon).", "r²SCAN DFPT permittivity and Born charges with their ground state (14 atoms, 500 k-points, 3,240-point k-mesh for the field's response in a reduced basis): 30 min on 32 vCPUs (Intel Xeon).", "Together these used 24 vCPU-hours."]}}